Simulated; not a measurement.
{"conductor": "Al (fcc)", "boundary": "Σ55 (9-52)[11-2] symmetric tilt boundary", "disorientation_deg": 38.6, "series": ["The resistance of grain boundaries in Al (fcc): symmetric tilt about [11-2]", "The resistance of the Σ55 (9-52)[11-2] symmetric tilt boundary in cubic conductors"], "method": "Landauer transmission at zero bias between two semi-infinite perfect crystals, from plane-wave PAW DFT in our DFT code, in r²SCAN, PBEsol and LAK (the meta-GGA of Lebeda, Aschebrock and Kümmel), all on one structure. The junction's potential comes from a slab of 265 atoms, with about 15 Å or more of each crystal, k-points that span 38 Å or more, a Gaussian smearing of 0.1 eV and no search for lower electronic states. Each crystal's potential comes from a bulk run of its own. The plane waves fade out smoothly around 300 eV in r²SCAN, 300 eV in PBEsol and 570 eV in LAK. The conductance per area, G, is averaged over the electrons' energies at 300 K, with the atoms at rest, and is summed over 431 inequivalent k-points in r²SCAN, which the program refined. With G₁ and G₂ the perfect crystals' ballistic conductances, the specific resistance is 1/G − (1/G₁ + 1/G₂)/2, a formula that takes the arriving electrons' directions to be randomised. 1 fΩ m² is 10⁻¹⁵ Ω m². In r²SCAN, PBEsol and LAK we left out the program's second self-consistent run, at 300 K and on refined k-points.", "structure_found_by": "The clean boundary is flat, ordered and at 0 K. 4,061 trials on interatomic potentials, ranked by the learned potential PET-MAD, proposed its forms. r²SCAN relaxed the best in a periodic bicrystal, whose boundaries are about 15 Å apart, and this is the lowest that ended soundly, or the simplest that ties with it. It was then set between two perfect crystals at r²SCAN's lattice, which were held at the offset of that bicrystal's grains, and r²SCAN relaxed the 21 Å between them again, in a slab with about 7 Å or more of each.", "tests": "On 15 ordered grain boundaries in 11 conductors, 25 Å of each crystal in the slab changed the resistance by at most 0.5%. Relaxing a region about 10 Å thicker around each of those boundaries changed its resistance by at most 2%. As a second code, SIESTA with TBtrans repeated 200 of our smaller ordered boundaries in PBEsol, on the same structures and by the same formula. Of those, 95 had a guest, and 183 were drawn at random. It gave no result on 2 more. Our DFT code's whole resistance differed from SIESTA's by a median 1.3%, and by at most 20%.", "lab_check": "This method missed its lab check. As a share of what measured polycrystals show for each boundary crossed, which is itself uncertain by up to twofold, the median resistance of clean coincidence boundaries was about 90% in Al, 20% in Cu and 20% in Ni. Against less certain measurements it was about 50% in Au and 80% in Mo. Aluminium's coherent twin resisted 9 times as much as in its one measurement, in each of two programs. Earlier studies by this method missed too, as real boundaries in bulk metals resisted more than the calculated ones.", "results": {"r²SCAN": {"specific_resistance_fOhm_m2": 0.343, "conductance_per_fOhm_m2": 0.9496, "perfect_crystal's_ballistic_conductance_per_fOhm_m2": 1.41, "percent_of_channels_reflected": 32.6, "program's_estimate_of_the_k_sum's_error_in_the_conductance_percent": 0.8}, "PBEsol": {"specific_resistance_fOhm_m2": 0.311, "conductance_per_fOhm_m2": 1.018, "perfect_crystal's_ballistic_conductance_per_fOhm_m2": 1.49, "percent_of_channels_reflected": 31.7, "program's_estimate_of_the_k_sum's_error_in_the_conductance_percent": 0.7}, "LAK": {"specific_resistance_fOhm_m2": 0.35, "conductance_per_fOhm_m2": 0.9308, "perfect_crystal's_ballistic_conductance_per_fOhm_m2": 1.38, "percent_of_channels_reflected": 32.6, "program's_estimate_of_the_k_sum's_error_in_the_conductance_percent": 0.8}}, "range_across_methods_as_percent_of_their_mean": 11.5, "resistivity_that_one_such_boundary_across_a_line_every_10_nm_would_add_uOhm_cm": {"r²SCAN": 3.43, "PBEsol": 3.11, "LAK": 3.5}, "copper_calculated_likewise": {"boundary": "Σ55 (9-52)[11-2] symmetric tilt boundary", "specific_resistance_fOhm_m2": {"r²SCAN": 0.11, "PBEsol": 0.109, "LAK": 0.113}, "this_boundary's_over_that": {"r²SCAN": 3.1, "PBEsol": 2.9, "LAK": 3.1}}, "the_boundary": {"about": "In r²SCAN, for the clean boundary in the periodic bicrystal. A bond joins atoms within 3.41 Å. An atom is disturbed if its neighbours lie, as a root mean square, over a tenth of the shortest bond from their places in either grain.", "lattice_constants_A": [3.995, 3.995, 3.995], "energy_J_m2": 0.653, "excess_volume_A3_per_A2": 0.38, "repeat's_area_A2": 83.7, "the_boundary's_plane_is": "a mirror", "disturbed_atoms_per_nm2": 25.1, "net_bonds_missing_per_nm2": 10.8, "shortest_distances_A": {"bicrystal": {"Al–Al": 2.55}, "bulk": {"Al–Al": 2.82}}}, "its_electrons": {"method": "r²SCAN", "percent_reflected_at_0.15_eV_below_the_Fermi_level_at_it_and_0.15_eV_above": [31, 33, 33]}, "structure": {"repeat_in_the_plane_A": [[4.8924, 0.0, 0.0], [1.6308, 17.1041, 0.0]], "lower_crystal": {"fills_the_heights_below_A": 4.284, "vectors_A": [[-4.8924, 0.0, 0.0], [-1.6308, -17.1041, 0.0], [0.8154, 4.8202, 0.1904]], "atoms_A": [["Al", 5.3, 6.142, 7.236]]}, "atoms_between_A": [["Al", 4.477, 2.26, 4.379], ["Al", 5.291, 7.067, 4.578], ["Al", 1.214, 11.886, 4.766], ["Al", 2.026, 16.718, 4.949], ["Al", 1.203, 4.427, 5.158], ["Al", 2.027, 9.23, 5.333], ["Al", 2.841, 14.064, 5.507], ["Al", 2.017, 1.794, 5.703], ["Al", 2.834, 6.586, 5.92], ["Al", 3.652, 11.405, 6.089], ["Al", 4.463, 16.245, 6.273], ["Al", 3.639, 3.953, 6.502], ["Al", 4.462, 8.753, 6.673], ["Al", 5.282, 13.59, 6.834], ["Al", 4.458, 1.329, 7.03], ["Al", 5.271, 6.115, 7.266], ["Al", 1.206, 10.924, 7.422], ["Al", 2.015, 15.776, 7.6], ["Al", 1.186, 3.491, 7.845], ["Al", 2.013, 8.28, 8.009], ["Al", 2.833, 13.119, 8.147], ["Al", 2.004, 0.871, 8.341], ["Al", 2.817, 5.64, 8.623], ["Al", 3.648, 10.441, 8.764], ["Al", 4.463, 15.298, 8.924], ["Al", 3.624, 3.02, 9.192], ["Al", 4.456, 7.806, 9.347], ["Al", 5.279, 12.636, 9.458], ["Al", 4.442, 0.417, 9.655], ["Al", 5.259, 5.183, 9.981], ["Al", 1.202, 9.975, 10.116], ["Al", 2.026, 14.833, 10.251], ["Al", 1.166, 2.568, 10.543], ["Al", 2.004, 7.349, 10.688], ["Al", 2.828, 12.174, 10.768], ["Al", 1.999, -0.026, 10.934], ["Al", 2.819, 4.706, 11.343], ["Al", 3.655, 9.487, 11.463], ["Al", 4.483, 14.316, 11.565], ["Al", 3.579, 2.144, 11.975], ["Al", 4.433, 6.914, 12.079], ["Al", 5.252, 11.733, 12.125], ["Al", 6.062, 16.628, 12.225], ["Al", 5.257, 4.229, 12.727], ["Al", 1.198, 9.008, 12.848], ["Al", 2.019, 13.81, 12.909], ["Al", 1.137, 1.643, 13.273], ["Al", 2.001, 6.413, 13.333], ["Al", 2.817, 11.225, 13.356], ["Al", 3.6, 16.066, 13.388], ["Al", 4.44, 5.986, 14.663], ["Al", 4.302, 13.456, 14.663], ["Al", 3.488, 8.629, 14.663], ["Al", 6.037, 15.615, 14.663], ["Al", 2.586, 3.826, 14.663], ["Al", 3.575, 1.147, 14.663], ["Al", 5.257, 10.839, 14.663], ["Al", 3.6, 16.066, 15.937], ["Al", 2.817, 11.225, 15.969], ["Al", 2.001, 6.413, 15.992], ["Al", 1.137, 1.643, 16.052], ["Al", 2.019, 13.81, 16.416], ["Al", 1.198, 9.008, 16.477], ["Al", 5.257, 4.229, 16.598], ["Al", 6.062, 16.628, 17.1], ["Al", 5.252, 11.733, 17.2], ["Al", 4.433, 6.914, 17.246], ["Al", 3.579, 2.144, 17.35], ["Al", 4.483, 14.316, 17.76], ["Al", 3.655, 9.487, 17.862], ["Al", 2.819, 4.706, 17.982], ["Al", 1.999, -0.026, 18.391], ["Al", 2.828, 12.174, 18.557], ["Al", 2.004, 7.349, 18.638], ["Al", 1.166, 2.568, 18.782], ["Al", 2.026, 14.833, 19.075], ["Al", 1.202, 9.975, 19.209], ["Al", 5.259, 5.183, 19.344], ["Al", 4.442, 0.417, 19.671], ["Al", 5.279, 12.636, 19.867], ["Al", 4.456, 7.806, 19.979], ["Al", 3.624, 3.02, 20.133], ["Al", 4.463, 15.298, 20.401], ["Al", 3.648, 10.441, 20.561], ["Al", 2.817, 5.64, 20.702], ["Al", 2.004, 0.871, 20.984], ["Al", 2.833, 13.119, 21.178], ["Al", 2.013, 8.28, 21.316], ["Al", 1.186, 3.491, 21.481], ["Al", 2.015, 15.776, 21.725], ["Al", 1.206, 10.924, 21.903], ["Al", 5.271, 6.115, 22.059], ["Al", 4.458, 1.329, 22.295], ["Al", 5.282, 13.59, 22.491], ["Al", 4.462, 8.753, 22.652], ["Al", 3.639, 3.953, 22.824], ["Al", 4.463, 16.245, 23.052], ["Al", 3.652, 11.405, 23.236], ["Al", 2.834, 6.586, 23.405], ["Al", 2.017, 1.794, 23.622], ["Al", 2.841, 14.064, 23.818], ["Al", 2.027, 9.23, 23.992], ["Al", 1.203, 4.427, 24.167], ["Al", 2.026, 16.718, 24.376], ["Al", 1.214, 11.886, 24.559], ["Al", 5.291, 7.067, 24.748], ["Al", 4.477, 2.26, 24.947]], "upper_crystal": {"fills_the_heights_above_A": 25.041, "vectors_A": [[4.8924, 0.0, 0.0], [1.6308, 17.1041, 0.0], [-0.8154, -4.8202, 0.1904]], "atoms_A": [["Al", 1.223, 10.962, 21.899]]}}, "run_times": ["r²SCAN relaxation between two leads, in our DFT code (181 atoms): 11 s on one H100.", "r²SCAN transmission in our DFT code (265 atoms): 143 s on one H100.", "PBEsol transmission in our DFT code (265 atoms): 119 s on one H100.", "LAK transmission in our DFT code (265 atoms): 254 s on one H100."]}